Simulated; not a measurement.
{"subject": "Diffusion of one Ir adatom on monolayer 1T-SnS₂", "series": ["Adatoms on monolayer 1T-SnS₂, in which the adatom changes", "Ir adatoms on free-standing monolayers, in which the monolayer changes"], "substrate": "The cell has Sn₁₆S₃₂ and one adatom, in 14.62 × 14.62 Å at 60°, and is 18.4 Å high. The sheet is free-standing, with no atom held, and its unstrained r²SCAN+rVV10 lattice constant is 3.655 Å. The clean slab was relaxed in each semilocal method, also from one random shake, which found nothing lower by over 0.02 eV.", "method": {"r²SCAN+rVV10": "Plane-wave PAW in the DFT code, with a cutoff of 570 eV (the middle of a smooth one), 2 × 2 k-points centred on Γ, Gaussian smearing of 0.01 eV extrapolated to zero, and a dipole correction. Spin is collinear, with a free moment. Each site and saddle is converged to 0.03 eV/Å on DFT's own forces, and each saddle's DFT curvature along its path is negative or nearly zero, unless a doubt says otherwise. Forces had an SCF tolerance of 1e-6 eV an atom, which is looser than the default. Each energy had the default, and the program's search for lower electronic states.", "rev-vdW-DF2": "Converged in the same way at its own lattice constant (+0.8%), with a cutoff of 420 eV. Its points began at r²SCAN+rVV10's, and it had no search of its own for other sites or paths.", "PBEsol": "Converged in the same way at its own lattice constant (-0.3%), with a cutoff of 420 eV. Its points began at r²SCAN+rVV10's, and it had no search of its own for other sites or paths.", "HSE06+D3(BJ)": "Single points on r²SCAN+rVV10's structures, at 420 eV, with the search for lower electronic states. D3 has its published weights, under which its coefficients can jump along a path, so the barriers are HSE06's without it. Only each route's highest saddle was repeated.", "search": "The learned potential PET-MAD-S v1.6.0 and then PET-OMat-S v1.0.0, corrected to this case's 19 r²SCAN+rVV10 points, proposed the structures. From 8 unlike places it found 2 sites and traced 2 paths between sites. Exchange with the surface's atoms isn't covered. Every energy here is DFT's, but which sites a saddle joins, and the stability of each point in other directions, rest on that corrected potential.", "left_out": "The energies have no zero-point or thermal part, and no spin–orbit coupling. The cell is neutral, and the surface has no defects but those named."}, "known_errors": ["Against 87 measured barriers on flat faces, mostly of metals, r²SCAN+rVV10's median error is 26% (0.08 eV), more often too high than too low, which misses our mark of 20%. Between cases that share an adatom or a substrate and differ by over 0.1 eV, it has the right order in 169 of 186 pairs, with a mean error of 47% of the mean difference. The measurements have errors too, and those of different laboratories sometimes differ severalfold. Only 9 of them aren't on metals (Ge(001), Si(001), TiO2(110), graphene), and there the median error is 31% (0.09 eV), or 26% in PBEsol.", "Against 26 measured adsorption energies of metal atoms, nearly all on metals, r²SCAN+rVV10's median error is 26% (0.53 eV; always guessing the measured median gives 15%), and it binds too strongly in 21. That misses our mark of 10%.", "A harder search from other starts, begun on another potential, was made for 10 random cases of this sort. It changed 1 of 8 barriers by over 0.03 eV (+0.03 eV), and 1 more had a value in only one of the searches. Rearranged structures are only met by chance, and it met one over 0.1 eV below the usual search's lowest in none of those cases. In one its lowest site was 0.4 eV (15%) higher.", "In 5 random cases on sheets, a wider cell changed barriers by a mean of 0.01 eV (2% of their mean size) and at most 0.02 eV, and adsorption energies by a mean of 0.03 eV (1% of their mean size) and at most 0.08 eV. In 1 case the larger cell gave no barrier."], "meanings": "An adsorption energy is from the clean slab and the free atom, and is negative where the atom binds. A barrier for hopping is the highest saddle on the lowest route that was found from the adatom's lowest site to a copy of it, less that site's energy. A structure counts as rearranged, and not as a site, if an atom of the slab has left its place, or if the adatom lies over 2 Å below where it would touch the slab from above (by covalent radii).", "doubts": ["Some of these results are doubtful; see the notes after them."], "energies_eV": {"barrier for hopping, in the easiest direction": {"r²SCAN+rVV10": 2.419, "rev-vdW-DF2": 2.168, "PBEsol": 2.267, "HSE06": 2.347}, "adsorption energy": {"r²SCAN+rVV10": -5.677, "rev-vdW-DF2": -6.17, "PBEsol": -6.767, "HSE06+D3(BJ)": -5.41}}, "agreement_between_methods": ["The barrier for hopping spans 0.251 eV among these 4 methods, or 11% of their mean size.", "The adsorption energy spans 1.357 eV among these 4 methods, or 23% of their mean size.", "They agree on the sign of each energy that more than one of them gives."], "rates_per_second": {"about": "At 25, 100, 250 and 400 °C, for crossing one copy of that saddle from the site that its barrier counts from, by transition-state theory with no tunnelling or recrossing. The prefactors haven't been checked against measurements, and an error of 0.1 eV in a barrier changes a rate 49-fold at 25 °C and 5.6-fold at 400 °C.", "hopping, in the easiest direction": {"prefactor": "6.2e12, 7.8e12, 1.1e13, 1.4e13 (assumed to be kT/h, so these rates may be tenfold off or more)", "r²SCAN+rVV10": "8.0e-29, 1.7e-20, 5.4e-11, 1.1e-5", "rev-vdW-DF2": "1.4e-24, 4.1e-17, 1.4e-8, 8.2e-4", "PBEsol": "3.0e-26, 1.9e-18, 1.6e-9, 1.5e-4", "HSE06": "1.3e-27, 1.6e-19, 2.7e-10, 3.8e-5", "fastest_over_slowest": "1.7e4, 2.5e3, 2.6e2, 76"}}, "routes_in_r²SCAN+rVV10": {"barrier for hopping, in the easiest direction": "Routes of this height span the whole plane. On the corrected potential one of them has 2 moves, of 2.4 and 2.3 Å, and advances by (3.6, 0.0) Å."}, "sites_and_saddles_in_r²SCAN+rVV10": {"lowest site": {"nearest_neighbours_A": "2 S at 2.25, 1 S at 2.27, 1 Sn at 2.48", "height_over_the_clean_slab's_outermost_atom_A": 0.09, "most_displaced_atom_of_the_slab": "Sn, by 0.92 Å, with its neighbours 3 S at 2.41, 1 Ir at 2.48 Å", "adatom's_Bader_charge_e": 0.07, "adatom's_Hirshfeld_moment_muB": 0.44, "cell's_moment_muB": 1.0, "highest_filled_and_lowest_empty_level_at_the_sampled_k_points_from_the_vacuum_eV": {"r²SCAN+rVV10": [-5.73, -5.29], "HSE06+D3(BJ)": [-5.9, -5.04]}, "atoms_around_the_adatom_A": "Ir 0.00 0.00 0.00; S -1.82 1.32 0.04; S 0.23 -2.24 0.04; S 1.97 1.13 0.00; Sn 0.11 0.06 -2.47; Sn -3.54 0.11 -1.51; Sn -1.67 -3.13 -1.51; S -1.87 -1.08 -3.23; S 0.12 2.36 -3.22; S 2.11 -1.08 -3.21; S -3.48 -2.01 -0.06; Sn -1.74 3.28 -1.57; Sn 1.97 -3.15 -1.57; Sn 1.97 3.24 -1.50; Sn 3.80 0.09 -1.50"}, "saddle of the hop": {"energy_over_the_lowest_site_eV": 2.419, "place": "0.4 Å from the site above a chalcogen of the lower plane", "nearest_neighbours_A": "2 S at 2.25, 1 S at 2.27", "height_over_the_clean_slab's_outermost_atom_A": 1.03, "most_displaced_atom_of_the_slab": "S, by 0.49 Å", "adatom's_Bader_charge_e": 0.26, "adatom's_Hirshfeld_moment_muB": 0.84, "cell's_moment_muB": 1.0, "highest_filled_and_lowest_empty_level_at_the_sampled_k_points_from_the_vacuum_eV": {"r²SCAN+rVV10": [-5.5, -5.33], "HSE06+D3(BJ)": [-5.6, -5.17]}, "adatom's_rough_share_of_the_motion_along_the_path": 0.43, "atoms_around_the_adatom_A": "Ir 0.00 0.00 0.00; S -0.52 1.93 -1.03; S 1.41 -1.41 -1.04; S -1.82 -1.05 -0.88; Sn 1.42 0.82 -2.61; Sn -2.28 0.87 -2.60; Sn -0.39 -2.41 -2.60; S 3.16 1.83 -1.08; S -0.36 -0.20 -4.02"}, "other site 1": {"energy_over_the_lowest_site_eV": 2.04, "place": "the site above a chalcogen of the lower plane", "nearest_neighbours_A": "3 S at 2.24", "height_over_the_clean_slab's_outermost_atom_A": 1.18, "most_displaced_atom_of_the_slab": "Sn, by 0.24 Å", "adatom's_Bader_charge_e": 0.32, "adatom's_Hirshfeld_moment_muB": 0.76, "cell's_moment_muB": 1.5, "atoms_around_the_adatom_A": "Ir 0.00 0.00 0.00; S 1.63 -0.94 -1.21; S 0.00 1.89 -1.20; S -1.63 -0.94 -1.21; Sn 1.85 1.07 -2.88; Sn 0.00 -2.14 -2.88; Sn -1.85 1.07 -2.88"}}, "clean_surface": {"band_edges_on_a_Γ_centred_3x3_mesh_from_the_vacuum_eV": {"r²SCAN+rVV10": [-7.12, -5.16], "HSE06+D3(BJ)": [-7.41, -4.94]}, "the_same_at_the_k_points_of_the_adatom's_runs,_which_can_miss_the_edges": {"r²SCAN+rVV10": [-7.12, -5.16], "HSE06+D3(BJ)": [-7.41, -4.94]}}, "free_atom": {"moment_muB": {"r²SCAN+rVV10": 3.0, "rev-vdW-DF2": 3.0, "PBEsol": 3.0, "HSE06+D3(BJ)": 3.0}}, "notes_on_the_results": {"doubts": ["In r²SCAN+rVV10 the other site 1 has partly filled or nearly touching levels, so the energy and moment there may depend on the cell and the k-mesh, and no polaron was sought."]}, "run_times": ["r²SCAN+rVV10 scan of a sheet's lattice constant in the DFT code (3 atoms): 14 s on 8 vCPUs (AMD EPYC).", "r²SCAN+rVV10 relaxation of a clean slab (48 atoms): 58 s on 16 vCPUs (AMD EPYC).", "search for sites and paths on the learned potential PET-MAD-S v1.6.0 (49 atoms): 343 s on 8 vCPUs (AMD EPYC).", "r²SCAN+rVV10 single points that steer the search in the DFT code, 4 runs (49 atoms): 15 to 27 s each on one H100.", "search for sites and paths on the learned potential PET-OMat-S v1.0.0, corrected to the DFT points so far, 3 runs (49 atoms): 128 to 270 s each on 8 vCPUs (AMD EPYC).", "r²SCAN+rVV10 points that settle a minimum, and its search for lower states, in the DFT code, 2 runs (49 atoms): 29 to 45 s each on one H100.", "r²SCAN+rVV10 points that settle a saddle, and its search for lower states, in the DFT code (49 atoms): 41 s on one H100.", "r²SCAN+rVV10 single point of a clean slab, with the search for lower states, in the DFT code (48 atoms): 65 s on 16 vCPUs (AMD EPYC).", "r²SCAN+rVV10 states of a free atom in the DFT code (1 atoms): 242 s on 8 vCPUs (AMD EPYC).", "r²SCAN+rVV10 single point of a clean slab, for its band edges, in the DFT code (48 atoms): 8 s on one H200.", "rev-vdW-DF2 scan of a sheet's lattice constant in the DFT code (3 atoms): 21 s on 8 vCPUs (AMD EPYC).", "rev-vdW-DF2 relaxation of a clean slab, 2 runs (48 atoms): 14 to 67 s each on 16 vCPUs (AMD EPYC).", "rev-vdW-DF2 single point of a clean slab, with the search for lower states, in the DFT code (48 atoms): 38 s on 16 vCPUs (AMD EPYC).", "rev-vdW-DF2 states of a free atom in the DFT code (1 atoms): 164 s on 8 vCPUs (AMD EPYC).", "rev-vdW-DF2 points that settle a minimum, and its search for lower states, in the DFT code (49 atoms): 36 s on one H100.", "rev-vdW-DF2 points that settle a saddle, and its search for lower states, in the DFT code (49 atoms): 35 s on one H100.", "PBEsol scan of a sheet's lattice constant in the DFT code (3 atoms): 15 s on 8 vCPUs (AMD EPYC).", "PBEsol relaxation of a clean slab, 2 runs (48 atoms): 8 to 37 s each on 16 vCPUs (AMD EPYC).", "PBEsol single point of a clean slab, with the search for lower states, in the DFT code (48 atoms): 32 s on 16 vCPUs (AMD EPYC).", "PBEsol states of a free atom in the DFT code (1 atoms): 30 s on 8 vCPUs (AMD EPYC).", "PBEsol points that settle a minimum, and its search for lower states, in the DFT code (49 atoms): 24 s on one H100.", "PBEsol points that settle a saddle, and its search for lower states, in the DFT code (49 atoms): 56 s on one H100.", "HSE06+D3(BJ) single point of a clean slab, with the search for lower states, in the DFT code (48 atoms): 22 s on one H200.", "HSE06+D3(BJ) states of a free atom in the DFT code (1 atoms): 198 s on 8 vCPUs (AMD EPYC).", "HSE06+D3(BJ) single point of a clean slab, for its band edges, in the DFT code (48 atoms): 8 s on one H200.", "HSE06+D3(BJ) single points, with the search for lower states, in the DFT code (49 atoms): 45 s on one H100."]}